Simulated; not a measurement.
{"formula": "CuSnF6", "space_group": "P-1", "property": "surface energy and band edges", "of": {"face": "(1 0 -1)", "termination": "half a plane of F, with 2 F at 1.37 Å, CuSn at 1.86 Å, 2 F at 2.35 Å and 2 F at 3.70 Å beneath it as cut"}, "method": {"name": "r²SCAN on a slab, with HSE06 for the band edges that are marked so", "program": "dft", "known_error": "Magnets with a gap are untested, and on ten faces of other crystals ionisation energies were on average 0.8 eV too low in r²SCAN and 0.4 eV off in HSE06, and up to 1.7 and 1.1 too low."}, "notes": ["The slab was started in the crystal's magnetic order, and no other was tried at the face.", "The band edges are the crystal's own, and leave out the face's states in the gap.", "The moments are sizes, for each element's outermost atoms, however deep those lie. Each is within a sphere whose radius is about 0.4 of its atom's shortest bond, so a change in that bond at the face changes the value by that alone.", "The cut leaves half of one plane on each side, and a face that ends in a whole plane can have very different values.", "The cut breaks 7.0 Cu–F (1.93 Å) bonds per nm², for the two new faces together.", "The slab's atoms weren't shaken in DFT, so any distortion that orders the orbitals at the face may have been missed. In our tests with a U on six faces whose ions have a choice of orbitals, shaking lowered two surface energies, by 12 and 23%.", "The slab is bare and stoichiometric. A learned potential (PET-OMat) chose its cut and starting positions, from which r²SCAN relaxed it, with its middle held. A reconstruction may have been missed.", "The values leave out spin–orbit coupling.", "The remaining notes are on the crystal's structure and ground state.", "r²SCAN can choose the wrong magnetic order, or give one to a crystal that really has none."], "caution": "Some of these results are doubtful; see the notes after them.", "structure": {"cell": {"a": 5.024, "b": 5.081, "c": 5.405, "alpha": 63.18, "beta": 89.67, "gamma": 62.09}, "sites": [["Cu", "1a", 0, 0, 0], ["Sn", "1f", 0.5, 0, 0.5], ["F", "2i", 0.1216, 0.1245, 0.2482], ["F", "2i", 0.2431, 0.1372, 0.7515], ["F", "2i", 0.4059, 0.4702, 0.2645]], "relaxed_in": "r²SCAN", "starting_structure": "a calculated one from the Materials Project", "slab": {"atoms": 48, "thickness_A": 22.0, "surface_cell": {"a": 5.08, "b": 5.65, "gamma": 93.0}}}, "values": {"surface_energy_J_per_m2": 0.34, "ionisation_energy_eV": 8.01, "electron_affinity_eV": 6.8, "ionisation_energy_hse06_eV": 9.99, "electron_affinity_hse06_eV": 5.33, "gap_at_face_eV": 0.49, "empty_surface_states_below_conduction_bottom_eV": 0.72, "tensile_surface_stress_averaged_over_directions_N_per_m": 1.5, "outer_atoms_move_out_from_slab_middle_A": {"F": 0.1}, "moment_within_spheres_of_topmost_atoms_μB": {"Cu": 0.79}, "their_moment_within_spheres_in_the_crystal_μB": {"Cu": 0.8}}, "ground_state": {"method": "r²SCAN", "program": "dft", "energy_above_hull_meV_per_atom": 0, "magnetic_order": "antiferromagnetic", "kind_of_order_is_decided_in_this_method": false}, "notes_on_the_results": {"notes": ["The surface stress isn't converged with thickness: a thinner slab gives 1.8 N/m.", "The remaining notes are on the crystal's structure and ground state.", "The crystal's relaxation began in space group R-3 with 8 atoms in the primitive cell, and didn't keep that symmetry.", "The magnetic order is undecided, since the lowest states are too close to rank with confidence.", "Without a U, the gap in r²SCAN of a compound with moments on an open d shell can be several times too narrow."]}, "run_times": {"this_property": ["The learned potential PET-OMat, first guess at the structure, which DFT may not use (16 atoms): 10 s on 4 vCPUs (AMD EPYC).", "The learned potential PET-OMat, screening and relaxations of candidate slabs, 5 runs: from 9 s (at most 96 atoms) to 7.6 min (at most 96 atoms, 13 faces) on 16 vCPUs (AMD EPYC), summing to 20 min.", "r²SCAN relaxation in a fixed cell, 8 runs (spin-polarised, cell with vacuum): from 49 s (32 atoms, 12 k-points, 7 steps) to 30 min (176 atoms, 6 k-points, 13 steps) on 16 vCPUs (AMD EPYC), summing to 54 min.", "r²SCAN single point, 14 runs (spin-polarised): from 11 s (16 atoms, 63 k-points) to 9.4 min (176 atoms, 9 k-points, cell with vacuum) on 16 vCPUs (AMD EPYC), summing to 29 min.", "r²SCAN single point with band energies, 4 runs (spin-polarised, cell with vacuum): from 2.1 min (80 atoms, 9 k-points, bands at 20 k-points) to 17 min (176 atoms, 9 k-points, bands at 14 k-points) on 16 vCPUs (AMD EPYC), summing to 31 min.", "r²SCAN single point with band energies (16 atoms, 32 k-points, bands at 1 k-point, spin-polarised): 16 s on 4 vCPUs (AMD EPYC).", "HSE06 single point with band energies (16 atoms, 32 k-points, bands at 2 k-points, spin-polarised): 66 s on 16 vCPUs (AMD EPYC).", "HSE06 single point, 3 runs (spin-polarised, cell with vacuum): from 1.9 min (48 atoms, 4 k-points) to 15 min (112 atoms, 4 k-points) on 16 vCPUs (AMD EPYC), summing to 19 min.", "Together these used 41 vCPU-hours.", "These runs were for 4 cuts of its faces together."]}}